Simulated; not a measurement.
{"step": "Ru(Me-amd)2* → Ru(CH3NC(CH2)NCH3)(Me-amd)* + H*", "abbreviations": {"Me-amd": "N,N'-dimethylacetamidinate, C4H9N2"}, "face": "Ru(10-11)", "about": "Part of a network of reactions for the thermal atomic layer deposition of Ru on itself. The slab was cut from the crystal at rev-vdW-DF2's lattice (a = 2.711, c = 4.276 Å), and is 6.5 Å thick, with its lowest 50% of atoms held. In rev-vdW-DF2 its surface energy is 10% above that of the lowest face that was tried, (0001). In rev-vdW-DF2's tests of this slab with Cl, CO and an adatom, a finer k-mesh than the energies' moved an energy of adsorption by up to 0.02 eV (1.0%), a wider cell (where the site was the same) by 0.008 eV (0.4%), and more held layers by 0.09 eV (4.8%), where the percentages are of those energies' mean size.", "method": "Plane-wave PAW DFT in our DFT code. rev-vdW-DF2 made the structures and vibrations, from starts that learned potentials proposed, and r²SCAN+rVV10, optB88-vdW and RPBE are single points on those structures. optB88-vdW is close kin to rev-vdW-DF2, so their agreement shows little, and RPBE has no dispersion, so it binds large fragments too weakly. A star marks what is adsorbed. Each fragment is alone in its cell on a clean face, where a film that grows is crowded and rough. Energies are electronic, with no zero-point energy unless they say so. The slab is Ru96, with its lowest 48 atoms held, in a cell of 1.59 nm² by 22.5 Å, with a dipole correction. Its k-mesh is 2×2 shifted for structures and 2×2 shifted for energies, which are extrapolated from a Gaussian smearing of 0.2 eV. Each energy had a search for lower electronic states. rev-vdW-DF2's also tested for a magnet, and the other methods have spin only where it found one. Wavenumbers are with the slab held still, so by the reduced mass the stretch of a bond to one of its atoms is too low, by up to about half where that atom is much the lighter. Reactants and products are each at their lowest found, and apart, from runs that aren't among those timed here. Atoms count as bonded within 1.22 times the sum of their covalent radii plus 0.1 Å, and hollows of different stacking aren't told apart.", "search": "The learned potential PET-MAD began 18 scans and 40 guesses with the bonds half made, and refined the lowest, which it also tried at 24 other places. Another learned potential climbed from 32 copies of the lowest tops. DFT tried 2 of the lowest paths, and a lower one may exist. Moves between sites and conformers are taken to be faster than the step. One calculator jumped between all these structures, which is the likely cause of any warning on its trajectory's energy.", "known_errors": ["Against 15 barriers of small molecules on Ru, Rh, Ir and NiAl, derived from measurements (three are those of functionals that match molecular beams, one of them RPBE), the mean absolute error was 0.41 eV (46% of the mean size) in rev-vdW-DF2, 0.50 (55%) in r²SCAN+rVV10, 0.35 (39%) in optB88-vdW and 0.16 (18%) in RPBE. On average rev-vdW-DF2 put the 7 from the gas 0.56 eV (77%) too low, the 5 splittings on the surface 0.29 eV (31%) too low and the 3 recombinations 0.28 eV (22%) too high. In rev-vdW-DF2, 29 differences between them of over 0.2 eV (0.87 on average) were 58% off, and 86% had the right sign. So rev-vdW-DF2 missed our pass mark (0.2 eV and 25%, with differences under 50% off and 85% right in sign). RPBE met it. Trends between faces are barely tested. No measured case had a halogen, a precursor or a large ligand, or was on Mo or a silicide.", "In all 26 whole reactions that were checked against tabulated enthalpies (of metal halides, carbonyls and RuO₄), all four methods put the way from the gaseous precursor to the film too far uphill, by a mean 1.6 to 1.9 eV a molecule (47% to 57% of the mean size). Their spread doesn't show this error, and how it's shared among the steps is unknown.", "A random 162 steps were searched again on PET-MAD alone, about three times as hard and from another seed. In rev-vdW-DF2 its top was over 0.1 eV lower (about 14% of a typical barrier) in 24, and that much higher in 11. Only 10 of the lower ones were converged saddles that lead to the products, and those were at most 0.5 eV lower.", "As a test of the program alone, VASP made r²SCAN+rVV10 single points on the same structures for 1099 steps of smaller fragments without spin. Its barriers differed from our DFT code's by a mean 0.004 eV (0.6% of their mean size), and by at most 0.03."], "outcome": "The top is a saddle that was converged on DFT's forces, with a negative curvature along its mode. DFT relaxations from its two sides gave the structures before and after it. Those could stop at 0.05 eV/Å, so either may be a shelf and no true minimum.", "top_above_the_reactants_eV": {"rev-vdW-DF2": 0.23, "r²SCAN+rVV10": 0.19, "optB88-vdW": 0.33, "RPBE": 0.34, "range": "0.15 eV, 55% of their mean size (0.14 eV without RPBE)"}, "reaction_energy_eV": {"rev-vdW-DF2": -0.45, "r²SCAN+rVV10": -0.56, "optB88-vdW": -0.37, "RPBE": -0.33, "range": "0.23 eV, 54% of their mean size (0.19 eV without RPBE)", "signs": "agree"}, "rates": {"about": "By transition-state theory, at kT/h over the highest in free energy of the top and the two sides, with no tunnelling, diffusion or count of equivalent paths. Where two fragments meet, a constant is per site, and is to be multiplied by both coverages. The adsorbate's atoms vibrate harmonically on a rigid slab, with imaginary modes and those under 50 cm⁻¹ raised to that, which understates the entropy of what is loosely bound.", "°C": [200, 300, 400], "forward": {"rev-vdW-DF2_zero_point_change_to_the_top_eV": -0.13, "rev-vdW-DF2_prefactor_over_the_top_at_300_°C_per_s": "4.1e+12", "log10_rate_constant_per_s": {"rev-vdW-DF2": [11.5, 11.7, 11.9], "r²SCAN+rVV10": [11.9, 12.1, 12.2], "optB88-vdW": [10.5, 10.9, 11.2], "RPBE": [10.4, 10.8, 11.1], "range": [1.5, 1.3, 1.1], "range_without_RPBE": [1.4, 1.2, 1.0]}}, "backward": {"rev-vdW-DF2_zero_point_change_to_the_top_eV": 0.0, "rev-vdW-DF2_prefactor_over_the_top_at_300_°C_per_s": "6.0e+12", "log10_rate_constant_per_s": {"rev-vdW-DF2": [5.5, 6.8, 7.7], "r²SCAN+rVV10": [4.7, 6.2, 7.2], "optB88-vdW": [5.3, 6.6, 7.6], "RPBE": [5.6, 6.9, 7.8], "range": [0.9, 0.7, 0.6], "range_without_RPBE": [0.8, 0.6, 0.5]}}}, "in_rev-vdW-DF2": {"apart": {"Ru(Me-amd)2*": "Ru to 4 Ru; N to 1 Ru (×4); C to 1 Ru (×2)", "Ru(CH3NC(CH2)NCH3)(Me-amd)*": "Ru to 4 Ru; C to 1 Ru (×3); N to 1 Ru (×4)", "H*": "H to 3 Ru"}, "along_the_path": {"before": {"eV_against_the_top_on_the_structures_mesh": -0.04, "parting_C8–H10_Å": 1.19, "bonded": "Ru to 4 Ru; N to 1 Ru (×4); C to 1 Ru (×3); H to 1 Ru"}, "top": {"eV_against_the_top_on_the_structures_mesh": 0.0, "parting_C8–H10_Å": 1.42, "bonded": "Ru to 4 Ru; N to 1 Ru (×4); C to 1 Ru (×3); H to 1 Ru"}, "after": {"eV_against_the_top_on_the_structures_mesh": -0.25, "parting_C8–H10_Å": 2.05, "bonded": "Ru to 4 Ru; N to 1 Ru (×4); C to 1 Ru (×3); H to 2 Ru"}}, "at_the_top": {"bonds_to_the_slab_Å": {"Ru1–Ru(s)": [2.58, 2.58, 2.86, 2.86], "N6–Ru(s)": [2.11], "C7–Ru(s)": [2.14], "C8–Ru(s)": [2.28], "H10–Ru(s)": [1.74], "N12–Ru(s)": [2.11], "N21–Ru(s)": [2.04], "C22–Ru(s)": [2.21], "N27–Ru(s)": [2.04]}, "own_bonds_Å": {"Ru1–N6": 2.08, "C2–N6": 1.46, "N6–C7": 1.44, "C7–C8": 1.45, "Ru1–N12": 2.08, "C7–N12": 1.44, "N12–C13": 1.46, "Ru1–N21": 2.07, "C17–N21": 1.46, "N21–C22": 1.48, "C22–C23": 1.51, "Ru1–N27": 2.07, "C22–N27": 1.48, "N27–C28": 1.46}, "bader_charge_e": -0.77, "bader_charges_e": {"Ru1": 0.7, "C2": 0.32, "N6": -0.99, "C7": 0.51, "C8": -0.08, "N12": -0.99, "C13": 0.32, "C17": 0.32, "N21": -0.96, "C22": 0.42, "C23": 0.01, "N27": -0.96, "C28": 0.32}, "work_function_eV": {"clean": 5.2, "with_it": 3.75}, "d_band_centre_of_the_bonded_atoms_when_clean_eV": -1.38, "largest_move_of_a_slab_atom_Å": 0.17, "wavenumbers_cm-1": "693i 101 103 106 124 148 150 159 182 190 203 231 231 248 252 268 277 279 313 319 324 326 332 344 367 404 406 427 454 459 528 541 556 563 633 685 730 752 804 839 956 1005 1015 1056 1068 1074 1074 1077 1078 1081 1114 1119 1122 1125 1128 1132 1191 1220 1293 1338 1376 1379 1381 1383 1401 1404 1408 1408 1410 1411 1419 1423 1426 1430 1441 1665 2835 2836 2883 2890 2893 2916 2917 2948 2949 2992 3003 3006 3007 3019 3019 3022 3072", "structure_Å": "Ru1 0.00 0.00 1.81; C2 2.97 0.45 2.82; H3 2.87 1.53 2.67; H4 2.74 0.19 3.86; H5 4.03 0.19 2.61; N6 2.07 -0.24 1.90; C7 2.01 -1.68 1.95; C8 3.06 -2.55 2.42; H9 2.74 -3.47 2.93; H10 3.83 -3.19 1.41; H11 3.91 -2.07 2.93; N12 0.61 -1.99 1.90; C13 0.09 -3.01 2.81; H14 0.31 -2.73 3.86; H15 0.54 -4.00 2.60; H16 -0.99 -3.10 2.67; C17 -0.11 2.96 2.94; H18 0.98 3.03 2.84; H19 -0.36 2.67 3.98; H20 -0.53 3.96 2.73; N21 -0.61 1.97 1.98; C22 -2.07 1.72 1.90; C23 -2.95 2.46 2.89; H24 -2.87 3.54 2.73; H25 -4.00 2.18 2.73; H26 -2.68 2.23 3.94; N27 -2.05 0.24 1.98; C28 -2.93 -0.43 2.94; H29 -3.99 -0.19 2.73; H30 -2.80 -1.51 2.84; H31 -2.69 -0.12 3.98; Ru(s) 2.05 0.12 -0.18; Ru(s) 0.25 -2.04 -0.18; Ru(s) 0.04 1.89 0.05; Ru(s) -1.86 -0.38 0.05; Ru(s) 2.90 -2.42 0.16; Ru(s) -2.59 2.16 -0.20"}}, "notes": ["Whatever has over nine atoms other than H is in a wider cell than the rest. Each energy is taken against its own cell's clean slab."], "run_times": ["a search for a fragment's poses with the learned potential PET-MAD (127 atoms): 993 s on 16 vCPUs (AMD EPYC).", "a search for a step's saddles with the learned potential PET-MAD (127 atoms): 1,171 s on 16 vCPUs (AMD EPYC).", "rev-vdW-DF2 search for a saddle and its ends in our DFT code, with the learned potential PET-MAD choosing the steps (127 atoms): 1,075 s on 16 vCPUs (AMD EPYC).", "rev-vdW-DF2 relaxation of a slab in our DFT code (96 atoms): 107 s on 16 vCPUs (Intel Xeon).", "rev-vdW-DF2 single point on a slab in our DFT code, with a search for lower electronic states, 3 runs (96 to 127 atoms): 80 to 1,088 s each on 16 vCPUs (Intel Xeon).", "r²SCAN+rVV10 single point on a slab in our DFT code, with a search for lower electronic states, 2 runs (96 to 127 atoms): 357 to 410 s each on 16 vCPUs (Intel Xeon).", "optB88-vdW single point on a slab in our DFT code, with a search for lower electronic states, 2 runs (96 to 127 atoms): 49 to 74 s each on 16 vCPUs (AMD EPYC).", "RPBE single point on a slab in our DFT code, with a search for lower electronic states, 2 runs (96 to 127 atoms): 49 to 53 s each on 16 vCPUs (AMD EPYC).", "searches for saddles and their ends with a learned potential, and not DFT (127 atoms): 14 s on one shared H100.", "rev-vdW-DF2 force constants of an adsorbate by finite differences in our DFT code, 6 runs (127 atoms): 910 to 2,038 s each on 16 vCPUs (AMD EPYC, Intel Xeon)."]}